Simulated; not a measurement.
{"formula": "Cs3Rb2Br5", "space_group": "C2/m", "property": "Bader charges", "method": {"name": "r²SCAN+rVV10, with Bader's analysis of the density", "program": "our DFT code", "known_error": "In our tests on over 100 crystals, our DFT code's and VASP's mean charges of an element differed by 0.01 e in the median, and by about 0.3 e at most, in perchlorates, where our DFT code's match a calculation with all the electrons."}, "notes": ["A Bader charge is not an oxidation state: in a salt it's usually smaller, and in an alloy it also counts how the atoms share the space.", "Our own script averages the atoms' charges, and gives any maximum of the density on a bond between two like atoms of a non-metal or metalloid to those atoms.", "The remaining notes are on the crystal's structure and ground state.", "The gap of a halide in r²SCAN+rVV10 is typically 25 to 35% too narrow, by our tests."], "caution": "The crystal's structure or ground state is in some doubt; see the notes after the results.", "structure": {"cell": {"a": 16.551, "b": 4.994, "c": 12.298, "beta": 119.66}, "sites": [["Cs", "2a", 0, 0, 0], ["Cs", "4i", 0.2059, 0, 0.7971], ["Rb", "4i", 0.4017, 0, 0.595], ["Br", "2c", 0, 0, 0.5], ["Br", "4i", 0.1958, 0, 0.314], ["Br", "4i", 0.4034, 0, 0.1108]], "relaxed_in": "r²SCAN+rVV10", "starting_structure": "a calculated one from the Alexandria database"}, "values": {"mean_charges_e": {"Cs": 0.83, "Rb": 0.84, "Br": -0.84}, "mean_basin_volumes_Å3": {"Cs": 40.6, "Rb": 30.4, "Br": 48.7}}, "ground_state": {"method": "r²SCAN+rVV10", "program": "our DFT code", "energy_above_hull_meV_per_atom": 31, "magnetic_order": "none"}, "notes_on_the_results": {"notes": ["The basins leave out 4% of the cell, where the density is under 0.001 electrons per bohr³.", "The remaining notes are on the crystal's structure and ground state.", "Learned potentials relaxed some other structures of this formula and put them higher, and DFT didn't calculate them, so one may still be lower."]}, "run_times": {"this_property": ["Our DFT code, r²SCAN+rVV10 single point with Bader charges (10 atoms, 108 k-points): 15 s on 16 vCPUs (Intel Xeon)."]}}